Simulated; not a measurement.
{"formula": "Na2CdMnBr6", "space_group": "R3", "property": "magnetic ground state among collinear orders", "method": {"name": "r²SCAN+U+rVV10 (U = 1.7 eV on Mn)", "program": "dft", "known_error": "On oxides and halides with a U in our tests, it told rightly whether a magnet has a net moment or is an antiferromagnet in 158 of 184, missed measured ordered moments by 0.3 μB on average, and gave an order to 10 of 11 that really have none. Its competing phases and elements may have used any of our builds. Put on one zero, their energies agreed within 0.13 meV per atom in nine of ten, but about one magnetic run in fifty ended in another state."}, "notes": ["The moments are spins alone, and a site's is that within a sphere whose radius is about 0.4 of its atom's shortest bond.", "In our tests on five chlorides and bromides, the gap in r²SCAN with a U was up to 1.5 eV too narrow."], "caution": "Some of these results are doubtful; see the notes after them.", "values": {"magnetic_order": "antiferromagnetic", "kind_of_order_is_decided_in_this_method": true, "net_moment_μB_per_formula_unit": 0.0, "site_moments_μB": {"Mn": [4.55, -4.55]}, "list_of_orders": [{"order": "the ground state's order (spins opposed in 2/3 of the Mn–Mn pairs at 7.10 Å and 2/3 at 7.50 Å)", "energy_meV_per_magnetic_atom": -2.8}, {"order": "spins opposed in none of the Mn–Mn pairs at 7.10 Å and all at 7.50 Å", "energy_meV_per_magnetic_atom": -2.5}, {"order": "spins opposed in 2/3 of the Mn–Mn pairs at 7.10 Å and 1/3 at 7.50 Å", "energy_meV_per_magnetic_atom": -1.8}, {"order": "parallel spins", "energy_meV_per_magnetic_atom": 0}]}, "structure": {"cell": {"a": 7.105, "c": 18.82}, "sites": [["Na", "3a", 0, 0, 0], ["Na", "3a", 0, 0, 0.4979], ["Cd", "3a", 0, 0, 0.198], ["Mn", "3a", 0, 0, 0.6967], ["Br", "9b", 0.0397, 0.3368, 0.7713], ["Br", "9b", 0.0442, 0.695, 0.2734]], "relaxed_in": "r²SCAN+U+rVV10 (U = 1.7 eV on Mn)", "starting_structure": "a calculated one from the Alexandria database"}, "ground_state": {"method": "r²SCAN+U+rVV10", "program": "dft", "energy_above_hull_meV_per_atom": 41}, "notes_on_the_results": {"notes": ["By their coarse meshes of k-points, the list's energies can be several meV off.", "Spins are opposed in 2/3 of the Mn–Mn pairs at 7.10 Å and in 2/3 at 7.50 Å. The spins form alternating (012) layers, 5.1 Å apart. With its spins parallel, the net moment is 5.00 μB per formula unit, which counts the spin outside the spheres too.", "This is the lowest state found from four collinear starts. The list's distances and energies, per Mn, are from rougher runs with fewer k-points, on the structure relaxed from parallel spins. With the full k-points, and relaxed only where that promised a gain, this state lies 2.8 meV per Mn below parallel spins. Relaxing this order promised next to no gain, so its structure is the one to which the parallel start relaxed."]}}